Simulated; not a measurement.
{"material": "P6₃/mmc V₂GaC(0001) on P-42₁c Pd₄Se(100)", "family": "joints between two conductors", "design": {"substrate": "Pd4Se", "film": "V2GaC", "fit": 1}, "method": "One abrupt interface between two stoichiometric slabs in vacuum, at 0 K, with the film strained to the substrate. Indices are on the axes of each space group's standard setting. Each crystal was relaxed beforehand in r²SCAN+rVV10 in VASP. The learned potential PET-MAD ranked its faces and endings, and with D3 chose the arrangement, and but for magnetic metals and some other magnets set the film's thinning and inner displacements and each slab's far face, which DFT holds as they are. r²SCAN+rVV10 in our DFT code (PAW, 480 eV, dipole correction) relaxed up to 6 Å on each side of the interface, and the same atoms of each slab alone, for up to three pairs of endings. The values are those of the pair with the highest work of separation less the cost of its two cuts, which is the potential's less what the bare slabs gain in DFT.", "check_against_measurements": {"summary": "The works were compared with published values for 30 pairs. The 6 pairs of solid elements, whose values rest on estimated surface energies, were 0.27 J/m² off (root mean square), but the 24 of a metal on a carbide, nitride or boride, mostly measured as liquid drops and then raised by 28% (the median by which the solid metals' calculated surface energies exceed their liquids' measured surface tensions), were 1.3 J/m² too high on average, and their differences hardly beat predicting none (1.15 against 1.26 J/m²). The work functions of 41 faces, nearly all of elements, were 0.31 eV off, and 0.11 eV too low on average. Works between other compounds, and the distance, are unchecked. About a fifth of the library was added after this comparison: most of its magnets, ordered alloys and semimetals, every crystal of over 24 atoms, and those with Pr, Nd or a noble gas.", "properties": {"work of separation": {"bar": "missed, with an error in a change of 1.18 J/m², against a bar of 0.45 and 1.44 for predicting no change", "least_change_taken_as_resolved": "1.45 J/m²"}, "contact potential": {"bar": "missed, with an error in a change of 0.41 eV, against a bar of 0.30 and 0.82 for predicting no change", "least_change_taken_as_resolved": "0.45 eV"}}}, "warnings": ["Nothing tests how far the two crystals would react in time, or whether this interface could be grown. Other faces, endings or oxygen contents can give very different values."], "caution": "Some of these results are doubtful; see the notes after them.", "substrate": {"formula": "Pd4Se", "space_group": "P-42_1c", "lattice_lengths_A": [5.255, 5.255, 5.677], "face": "(100)", "cells_in_the_ending": 1, "outer_planes_before_relaxing": "Pd, Pd₂ at 0.6 Å, Pd at 1.3 Å, Se at 2.0 Å", "on_the_relaxed_bare_face": "each element's outermost atom lies at a depth of 0.0 Å for Pd and 1.6 Å for Se", "bare_work_function_eV": 4.86}, "film": {"formula": "V2GaC", "space_group": "P6_3/mmc", "lattice_lengths_A": [2.912, 2.912, 12.758], "face": "(0001)", "cells_in_the_ending": 1, "outer_planes_before_relaxing": "V, C at 1.1 Å, V at 2.2 Å", "on_the_relaxed_bare_face": "each element's outermost atom lies at a depth of 0.0 Å for V, 1.0 Å for C and 4.2 Å for Ga", "note": "The lattice lengths are the unstrained crystal's, and the bare levels the strained film's.", "bare_work_function_eV": 4.81}, "fit": "4 cells of V₂GaC(0001) on 1 of Pd₄Se(100), with [1-100] along [010], in 29.8 Å² and 57 atoms; the film is strained by +4.2% and −2.5% in the plane and −0.6% along its normal", "values": {"work_of_separation_J_per_m2": 4.95, "shortest_distance_across_A": 2.56, "contact_potential_eV": -0.05}, "standard_errors": {}, "definitions": {"work_of_separation_J_per_m2": "The energy to part the interface into two relaxed slabs, with the film still strained.", "shortest_distance_across_A": "The shortest distance between an atom of the substrate and one of the film.", "contact_potential_eV": "The film's work function less the substrate's, on the bare faces that join."}, "search": ["the learned potential PET-MAD, with D3's dispersion, relaxed 64 placings of 4 pairs of endings, and has a work of separation of 5.46 J/m² for this one", "Pd₄Se ends, before relaxing and in one cell of its face, in Pd, Pd₂ at 0.6 Å, Pd at 1.3 Å, Se at 2.0 Å", "V₂GaC ends, before relaxing and in one cell of its face, in V, C at 1.1 Å, V at 2.2 Å"], "other_endings": ["in the same DFT with V₂GaC ending in Ga, V at 2.1 Å, which ranks 0.41 J/m² behind: contact potential −0.35 eV and work of separation 4.54 J/m², with a bare work function of 4.51 eV for V₂GaC and Ga–Pd nearest across (its joined cell's furthest atom, of Pd, moved 0.83 Å; less sure, for a slab that may have changed form)", "in the same DFT with Pd₄Se ending in Se, Pd at 0.7 Å, Pd₂ at 1.3 Å, Pd at 2.0 Å, which ranks 1.07 J/m² behind: contact potential −0.35 eV and work of separation 3.88 J/m², with a bare work function of 5.16 eV for Pd₄Se and V–Se nearest across (its joined cell's furthest atom, of Pd, moved 1.19 Å)"], "bonding": "shortest distance across 2.56 Å (V–Pd, the film's atom first); contacts within 1.17 times their covalent radii and 0.7 Å of both atoms' shortest: V–Pd 40.2 per nm² at 2.56–2.72 Å", "structure": {"cell_A": [[5.255, 0.0, 0.0], [0.0, 5.677, 0.0], [0.0, 0.0, 38.4]], "symbols": "Se Pd Pd Pd Pd Se Pd Pd Pd Pd Se Pd Pd Pd Pd Se Pd Pd Pd Pd Se Pd Pd Pd Pd Ga V C V Ga V C V Ga V C V Ga V C V Ga V C V Ga V C V Ga V C V Ga V C V", "substrate_atoms": 25, "positions_from_the_learned_potential_A": [[2.66, 2.85, 6.84], [3.9, 4.78, 7.69], [4.54, 1.97, 8.11], [1.96, 0.99, 8.29], [1.34, 3.78, 8.67], [0.04, 0.04, 9.46], [3.79, 3.75, 10.21], [3.34, 0.88, 10.75], [0.69, 1.99, 10.89], [1.21, 4.79, 11.42], [2.63, 2.84, 12.12], [4.04, 4.8, 12.8], [4.58, 1.96, 13.34], [1.95, 0.88, 13.53], [1.38, 3.72, 14.07], [5.22, 0.06, 14.74], [3.86, 3.69, 15.3], [3.2, 0.54, 16.22], [0.48, 1.8, 16.44], [0.93, 4.63, 16.67], [2.65, 2.78, 17.06], [3.88, 4.57, 18.82], [3.98, 1.67, 18.87], [1.29, 0.36, 18.94], [1.14, 3.19, 18.98], [3.92, 1.71, 31.56], [4.81, 3.13, 29.48], [0.44, 1.71, 28.4], [3.95, 1.71, 27.3], [4.83, 3.13, 25.22], [3.96, 1.71, 23.13], [0.44, 1.71, 22.04], [4.8, 3.13, 20.98], [3.92, 4.55, 31.56], [4.81, 0.29, 29.48], [0.44, 4.54, 28.4], [3.95, 4.55, 27.3], [4.84, 0.29, 25.22], [3.95, 4.55, 23.13], [0.45, 4.55, 22.04], [4.82, 0.28, 20.95], [1.29, 3.13, 31.56], [2.18, 4.55, 29.48], [3.07, 3.13, 28.4], [1.33, 3.13, 27.3], [2.21, 4.55, 25.22], [1.33, 3.13, 23.12], [3.06, 3.14, 22.04], [2.2, 4.56, 20.94], [1.29, 0.29, 31.56], [2.18, 1.71, 29.48], [3.07, 0.29, 28.4], [1.33, 0.29, 27.3], [2.21, 1.71, 25.22], [1.33, 0.29, 23.12], [3.08, 0.29, 22.04], [2.2, 1.71, 20.96]], "relaxed_positions_A": [[2.66, 2.85, 6.84], [3.9, 4.78, 7.69], [4.54, 1.97, 8.11], [1.96, 0.99, 8.29], [1.34, 3.78, 8.67], [0.04, 0.04, 9.46], [3.79, 3.75, 10.21], [3.34, 0.88, 10.75], [0.69, 1.99, 10.89], [1.21, 4.79, 11.42], [2.63, 2.84, 12.12], [4.04, 4.8, 12.8], [4.58, 1.96, 13.34], [1.95, 0.88, 13.53], [1.38, 3.72, 14.06], [5.23, 0.06, 14.73], [3.86, 3.7, 15.31], [3.2, 0.56, 16.2], [0.46, 1.8, 16.44], [0.92, 4.64, 16.68], [2.61, 2.78, 17.05], [3.84, 4.56, 18.85], [3.93, 1.69, 18.9], [1.24, 0.38, 18.94], [1.17, 3.21, 19.02], [3.9, 1.73, 31.56], [4.8, 3.14, 29.48], [0.43, 1.73, 28.4], [3.94, 1.73, 27.31], [4.86, 3.15, 25.23], [3.96, 1.72, 23.14], [0.44, 1.72, 22.05], [4.78, 3.14, 20.97], [3.9, 4.57, 31.56], [4.8, 0.31, 29.48], [0.43, 4.56, 28.4], [3.94, 4.56, 27.31], [4.86, 0.31, 25.23], [3.95, 4.57, 23.14], [0.44, 4.56, 22.05], [4.82, 0.3, 20.96], [1.28, 3.15, 31.56], [2.17, 4.56, 29.48], [3.06, 3.14, 28.4], [1.31, 3.15, 27.31], [2.23, 4.56, 25.23], [1.32, 3.14, 23.14], [3.05, 3.15, 22.06], [2.18, 4.58, 20.97], [1.28, 0.31, 31.56], [2.17, 1.73, 29.48], [3.06, 0.31, 28.4], [1.31, 0.31, 27.31], [2.23, 1.72, 25.23], [1.32, 0.31, 23.14], [3.08, 0.31, 22.05], [2.18, 1.72, 20.99]], "largest_force_eV_per_A": 0.027}, "notes_on_the_results": {"warnings": ["In the joined cell, through much of the slab of Pd₄Se, some distances between neighbours have changed by about 0.4 Å beyond any strain, so it may no longer have the structure that is named."]}, "run_times": ["structure search with the learned potential PET-MAD and D3 (57 atoms): 161 s on 16 vCPUs (Intel Xeon).", "r²SCAN+rVV10 relaxation of a slab in our DFT code, 7 runs (25 to 57 atoms): 50 to 206 s each on 16 vCPUs (AMD EPYC, Intel Xeon).", "r²SCAN+rVV10 single point of a slab in our DFT code, 7 runs (25 to 57 atoms): 19 to 172 s each on 16 vCPUs (AMD EPYC, Intel Xeon)."]}